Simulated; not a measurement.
{"formula": "FeCO3", "space_group": "R-3c", "property": "the electronic and static permittivities, Born charges and optical vibrations at Γ", "method": {"name": "the dielectric response, starting from the crystal as relaxed in BLYP", "program": "our DFT code", "run_in": "BLYP", "as_run": ["Our DFT code calculated the response to a field and the vibrations at Γ by perturbation theory in BLYP, for the relaxed crystal, in its magnetic order and averaged over that order's domains."], "by_quantity": ["birefringence: BLYP, of the electrons alone, at long wavelengths; in size", "refractive index: BLYP, of the electrons alone, at long wavelengths"], "in_general": "Perturbation theory gives the electronic permittivity and, except in most magnets, the Born charges. Where it can't take the ground state's functional, another stands in. Harmonic vibrations give the ions' part. Against measurements, r²SCAN's electronic permittivity was typically 5% off (HSE06's 2%), at worst 31% high or 66% low, and the top frequency 3%. Across 120 crystals, r²SCAN's static permittivity was typically 4% off below 20, and 21% above. Our DFT code gives the electrons' response and force constants. A repeat uses VASP. Our own scripts take slopes where runs give only forces or Berry phases, impose symmetry and sum rules, find the modes, and apply Gonze and Lee's formulas.", "caveats": ["In our tests r²SCAN's ε∞ was 7% above measurement in GaAs, but 29% in Cu₂O, whose band edge has d states."]}, "notes": ["Our DFT code calculated the response to a field and the vibrations at Γ by perturbation theory in BLYP, for the relaxed crystal, in its magnetic order and averaged over that order's domains."], "caution": "Some of these results are doubtful; see the notes after them.", "structure": {"cell": {"a": 4.763, "c": 15.744}, "sites": [["Fe", "6b", 0, 0, 0], ["C", "6a", 0, 0, 0.25], ["O", "18e", 0.2728, 0, 0.25]], "relaxed_in": "BLYP", "starting_structure": "a measured one from the Crystallography Open Database"}, "values": {"electronic_permittivity": 5.33, "static_permittivity": 11.9, "refractive_index": 2.309, "birefringence": 0.443, "lowest_optical_vibration_at_Γ_in_cm⁻¹": 169, "highest_vibration_at_Γ_without_the_longitudinal_shift_in_cm⁻¹": 1308, "highest_vibration_at_Γ_with_the_longitudinal_shift_in_cm⁻¹": 1414}, "notes_on_the_results": {"notes": ["Electronic permittivity ε∞, with the ions held: 5.99 in the plane of a and b and 4.02 along c, with a mean of 5.33. Well below the gap and above the vibrations, the mean gives a refractive index of 2.309, and the birefringence is 0.443, with the lower index for a field along c. In BLYP, whose gaps are usually too narrow, the least direct gap is only 0.33 eV, so the index and the figures that follow from it may be too large. In our tests r²SCAN's ε∞ was 7% above measurement in GaAs, but 29% in Cu₂O, whose band edge has d states.", "Born charges in e, as means over directions: Fe +2.61, C +2.52 (principal values +0.25, +3.65 and +3.65), O −1.71 (principal values −2.87, −1.55 and −0.70).", "Static permittivity, with the ions free and the cell held: 13.1 in the plane of a and b and 9.46 along c, with a mean of 11.9. Of the 6.58 that the ions add to the mean, 2.09 comes from the vibration at 254 cm⁻¹ (kinetic energy 72% O and 24% Fe), 1.94 from that at 197 cm⁻¹ (69% O and 28% Fe) and 1.49 from that at 174 cm⁻¹ (49% O and 44% Fe). The polar vibrations' mean frequency, weighted by what each adds and taken over inverse squares, is 220 cm⁻¹.", "Optical vibrations at Γ, without the longitudinal shift, run from 169 to 1308 cm⁻¹, and number 27. The lowest one's kinetic energy is 82% O and 18% C, and the highest one's 76% C and 24% O. With the field that a long polar wave brings, the highest frequency in any direction is 1414 cm⁻¹."], "on_the_method": {"caveats": ["In BLYP, whose gaps are usually too narrow, the least direct gap is only 0.33 eV, so the index and the figures that follow from it may be too large."]}}, "run_times": {"this_calculation": ["Our DFT code, BLYP DFPT Γ-point phonons, permittivity and Born charges with their ground state (10 atoms, 384 k-points, 384-point k-mesh for the field's response in a reduced basis, 720-point k-mesh for the sum of the electric susceptibility, spin-polarised): 11 min on 16 vCPUs (AMD EPYC)."]}}